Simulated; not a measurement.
{"formula": "LaNbGe", "space_group": "I4/mmm", "property": "a calculation that gave no result", "of": {"calculation": "magnetocrystalline anisotropy", "settings": {"functional": "r2SCAN", "self-consistent": false}}, "method": {"name": "magnetocrystalline anisotropy, for the crystal as relaxed in r²SCAN", "program": "dft"}, "notes": ["The remaining notes are on the crystal's structure and ground state.", "r²SCAN can give a metal moments that are too large, or that the real one lacks, and can choose the wrong order."], "caution": "The crystal's structure or ground state is in some doubt; see the notes after the results.", "structure": {"cell": {"a": 4.08, "c": 17.092}, "sites": [["La", "4e", 0, 0, 0.1751], ["Nb", "4c", 0, 0.5, 0], ["Ge", "4e", 0, 0, 0.3888]], "relaxed_in": "r²SCAN", "starting_structure": "a calculated one from the Alexandria database"}, "ground_state": {"method": "r²SCAN", "program": "dft", "energy_above_hull_meV_per_atom": 74, "magnetic_order": "antiferromagnetic"}, "notes_on_the_results": {"notes": ["The anisotropy is not settled, since the spins' response to spin–orbit coupling could not be solved.", "The remaining notes are on the crystal's structure and ground state.", "In its magnetic order, a distortion strains the crystal by up to 0.5%, which is averaged out in the structure that is given."]}, "run_times": {"this_calculation": ["r²SCAN single point with force-theorem magnetic anisotropy, stopped by an error, 2 runs (12 atoms, 135 k-points, spin-polarised): 70 s to 2.3 min each on 16 vCPUs (Intel Xeon)."]}}